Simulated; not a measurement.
{"material": "amorphous SiO₂/largely crystalline HfO₂ with an oxide layer of 75% Zr and 25% Dy", "family": "dipole layers between amorphous silica and largely crystalline hafnia", "design": {"dopant": "Dy", "codopant": "Zr", "share": 75}, "added_cations_1e14_per_cm2": {"Dy": 1.81, "Zr": 5.44}, "method": "Learned potentials made this structure. NEP89 quenched the two films, and PET-MAD relaxed them, and then, with every mass set to 25 u, melted the middle of the stack at 5000 K, held it at 3200 K for 4.5 ps, cooled it to 1400 K in 9 ps and then to 100 K, and relaxed it. r²SCAN in our DFT code at 500 eV (PAW, Γ point, dipole correction) then relaxed it for up to 12 steps, towards 0.12 eV/Å. Atoms tagged 0 stayed where the potentials put them, and those tagged 2 moved as one body. The undoped stacks' and crystalline oxides' values were calculated beforehand in our DFT code, with the same PAW files. A threshold shift is the vacuum step of a blank, which is the same stack with a layer of HfO₂, less this stack's. The learned potential is poor for open 4f shells, so it melted Y in place of Dy, and only the DFT relaxation tells the two apart. There Dy is trivalent, with its 4f electrons held in the core, so their levels are left out of the gap.", "check_against_measurements": "This method missed its check: for six elements, differences between mean shifts were 0.32 V off, where 0.25 was allowed and predicting no change gives 0.44. That supports a large change's direction, and not its size. The other quantities are unchecked. Measured with Dy alone, in other stacks: about −0.25 V from a 1 nm cap, of which an unknown share reached the interface (Van Elshocht et al., Journal of Vacuum Science and Technology B 27, 209, 2009). No measured shift was compared for Zr.", "limits": "There is no silicon channel, gate metal or fixed charge, and the layer was put at the interface by hand. The potentials have no explicit long-range electrostatics. PET-MAD's energies favour large dipoles more than r²SCAN's do, so it probably exaggerates differences between layers. The slab's free faces can set its gap. The melt's height is fixed by an assumed volume for each oxide, which the added thickness mostly repeats.", "note": "This is one small glass. Its step scatters from glass to glass by 0.6 to 1.2 V, depending on the layer, so only the mean of many is a prediction. A state's shares are as our DFT code divides it among the atoms, and another division would give other shares.", "caution": "Some of these results are doubtful; see the notes after them.", "zero_of_the_shifts": "The blank only adds HfO₂ to HfO₂, which should shift nothing, yet its vacuum step lies 0.26 ± 0.05 V from that of the stack with no layer, for an unknown cause. So the zero of these shifts is unsure by about that much, and those from the blank were mostly more negative than the measured ones. This layer's mean shift is negative from the blank and positive from the stack with no layer, so the calculation doesn't show which way it moves a threshold.", "threshold_shift_of_all_cells_V": {"mean": -0.199, "standard_error": 0.063, "cells": 128, "mean_from_the_stack_with_no_layer": 0.065}, "r2SCAN": {"vacuum_step_hafnia_less_silica_eV": -1.732, "slab_gap_eV": 4.068, "highest_filled_state_shares": {"O": 0.95, "Si": 0.03, "Hf": 0.0, "Zr": 0.0, "Dy": 0.01}, "lowest_empty_state_shares": {"O": 0.41, "Si": 0.0, "Hf": 0.55, "Zr": 0.05, "Dy": 0.0}, "threshold_shift_V": 0.764, "largest_force_left_eV_per_angstrom": 0.104, "dopants": {"Dy": {"effective_coordination_number": 5.09, "oxygen_bond_angstrom": 2.255, "share_of_its_oxygens_on_Si": 0.58, "share_of_its_oxygens_on_Hf": 0.42}, "Zr": {"effective_coordination_number": 4.79, "oxygen_bond_angstrom": 2.043, "share_of_its_oxygens_on_Si": 0.59, "share_of_its_oxygens_on_Hf": 0.48}}, "Si_O_Si_bridges": 37, "oxygens_on_one_Si": 22, "O_O_bonds": 0}, "structure_from_the_learned_potentials": {"cell_angstrom": [10.5, 10.5, 29.0], "elements": "O O O Si O O Si O O Si Si Si O O Si Si O Si O Si O Si Si Si O O Si O Si O O O Si Si O O Si O O Si O O Si O O O O O O O O O O Si O Si Si O O Si O O O O O O O O Si O O O O Hf Hf O O O O O O O O Hf Hf O O Hf O O O Hf O O O O Hf Hf O O O O Hf O Hf O O O Hf O Hf Hf O O O O O Hf Hf Hf O O O Hf Hf O O Hf O Hf O O O Hf O Hf O O O O Hf O Hf O Zr Zr Zr O O Zr O O O Zr O O O O O O Dy O O Zr Dy O O", "tags": "01101111001111000100001000001101110101111011110100001100111001111000101021211221222121121211111111222211122221221211122112212211122222112112221111111111111111111111111", "positions_angstrom": [[9.99, 1.163, 5.214], [6.596, 1.197, 10.905], [0.911, 6.31, 14.53], [6.334, 0.602, 7.004], [10.403, 8.508, 9.166], [5.002, 5.03, 11.624], [0.807, 0.655, 14.744], [0.987, 9.488, 11.382], [8.33, 4.993, 7.707], [7.31, 4.896, 8.971], [10.354, 1.705, 9.09], [4.104, 8.562, 9.606], [8.31, 9.732, 10.695], [0.22, 2.873, 10.142], [10.016, 8.405, 7.595], [2.273, 7.023, 6.824], [2.165, 5.665, 5.926], [5.646, 6.368, 10.969], [5.89, 4.426, 8.29], [10.462, 2.546, 6.003], [2.137, 4.033, 7.996], [7.879, 7.685, 5.781], [3.401, 4.802, 11.893], [8.198, 4.75, 6.09], [9.816, 9.944, 7.094], [5.176, 10.099, 6.452], [4.969, 8.501, 6.674], [7.59, 0.715, 5.986], [6.185, 1.306, 12.488], [6.742, 6.159, 9.797], [8.616, 7.689, 7.218], [3.046, 3.5, 12.766], [9.957, 4.28, 10.416], [6.966, 7.588, 13.54], [2.608, 6.528, 8.349], [8.363, 4.194, 10.017], [9.007, 10.452, 5.769], [2.489, 0.62, 18.34], [2.721, 4.775, 10.432], [7.602, 0.428, 9.855], [8.116, 1.653, 16.097], [3.49, 7.952, 6.23], [2.442, 6.716, 14.169], [6.524, 7.142, 12.079], [8.813, 1.395, 9.41], [4.757, 0.486, 12.893], [8.546, 9.016, 5.017], [10.004, 4.562, 12.009], [6.987, 0.029, 8.369], [0.841, 7.789, 6.873], [8.214, 6.169, 5.247], [1.482, 3.083, 5.643], [4.344, 7.192, 10.479], [4.802, 0.06, 16.547], [6.249, 7.796, 5.936], [5.566, 3.624, 6.891], [1.943, 5.204, 9.106], [3.363, 6.193, 15.439], [0.886, 0.483, 9.276], [2.477, 4.132, 6.411], [10.492, 2.224, 7.586], [2.122, 0.842, 13.74], [4.403, 9.71, 10.655], [2.516, 8.88, 9.234], [7.982, 6.528, 14.261], [5.664, 2.043, 7.204], [4.088, 3.887, 6.263], [4.992, 8.235, 8.263], [1.102, 9.456, 9.748], [6.736, 4.058, 5.843], [0.357, 5.361, 9.537], [9.41, 3.754, 5.66], [3.58, 0.415, 21.969], [6.456, 2.21, 18.694], [2.168, 5.671, 22.454], [2.422, 3.94, 18.399], [7.739, 9.091, 20.319], [8.788, 2.173, 23.934], [8.79, 9.169, 23.935], [2.41, 5.693, 20.31], [1.052, 0.422, 22.169], [6.304, 3.923, 22.169], [0.731, 9.172, 23.981], [6.326, 5.648, 18.587], [10.084, 0.421, 23.561], [8.698, 8.666, 16.01], [10.427, 3.782, 18.111], [2.169, 9.171, 22.454], [6.284, 9.845, 16.283], [8.789, 5.673, 23.936], [10.268, 5.612, 20.093], [9.067, 3.893, 19.865], [7.358, 0.863, 13.475], [10.355, 0.753, 18.176], [7.68, 5.596, 20.204], [6.505, 6.159, 16.569], [3.667, 7.487, 19.818], [8.012, 10.388, 15.102], [8.832, 7.416, 21.976], [3.538, 9.169, 23.927], [8.832, 0.417, 21.978], [0.73, 2.172, 23.982], [6.502, 9.203, 18.672], [7.661, 2.3, 20.311], [1.176, 5.612, 18.617], [6.304, 0.424, 22.168], [3.579, 3.919, 21.971], [1.051, 3.921, 22.166], [4.832, 7.421, 23.556], [2.296, 7.281, 18.281], [7.42, 9.173, 22.462], [2.167, 2.173, 22.453], [7.836, 3.796, 18.173], [5.978, 2.172, 23.982], [5.288, 3.903, 18.314], [9.272, 4.889, 15.55], [2.473, 2.186, 20.369], [4.831, 0.421, 23.554], [10.084, 3.921, 23.56], [8.485, 6.784, 16.4], [4.893, 5.734, 20.028], [1.054, 7.421, 22.168], [6.305, 7.423, 22.17], [3.849, 3.94, 19.86], [4.832, 3.921, 23.555], [5.979, 5.671, 23.983], [10.194, 9.047, 19.578], [3.764, 0.398, 19.877], [7.618, 0.427, 18.564], [7.419, 2.173, 22.46], [3.537, 2.17, 23.924], [3.539, 5.673, 23.926], [0.732, 5.67, 23.98], [10.084, 7.421, 23.56], [5.12, 7.461, 18.214], [9.126, 7.366, 19.804], [3.581, 7.417, 21.969], [10.228, 2.199, 20.214], [2.504, 9.191, 20.284], [8.829, 3.92, 21.978], [7.419, 5.672, 22.462], [5.978, 9.174, 23.982], [9.193, 0.348, 19.818], [9.796, 7.424, 12.402], [9.411, 3.091, 16.376], [3.898, 2.08, 13.858], [4.728, 7.437, 16.09], [2.806, 6.04, 12.74], [4.414, 1.366, 15.72], [9.479, 9.314, 12.233], [0.387, 2.132, 15.405], [5.136, 0.523, 18.128], [5.015, 9.225, 19.998], [9.811, 5.805, 13.512], [7.822, 8.954, 13.469], [5.656, 7.819, 14.426], [3.831, 9.261, 16.589], [4.977, 2.136, 20.077], [10.067, 6.737, 17.819], [2.733, 8.273, 13.972], [3.071, 9.635, 12.414], [1.079, 10.089, 15.887], [9.965, 0.067, 13.914], [1.207, 2.165, 18.759], [1.239, 9.349, 17.81], [5.619, 2.72, 13.047], [7.682, 7.47, 18.352]]}, "structure_after_r2SCAN": {"cell_angstrom": [10.5, 10.5, 29.0], "elements": "O O O Si O O Si O O Si Si Si O O Si Si O Si O Si O Si Si Si O O Si O Si O O O Si Si O O Si O O Si O O Si O O O O O O O O O O Si O Si Si O O Si O O O O O O O O Si O O O O Hf Hf O O O O O O O O Hf Hf O O Hf O O O Hf O O O O Hf Hf O O O O Hf O Hf O O O Hf O Hf Hf O O O O O Hf Hf Hf O O O Hf Hf O O Hf O Hf O O O Hf O Hf O O O O Hf O Hf O Zr Zr Zr O O Zr O O O Zr O O O O O O Dy O O Zr Dy O O", "tags": "01101111001111000100001000001101110101111011110100001100111001111000101021211221222121121211111111222211122221221211122112212211122222112112221111111111111111111111111", "positions_angstrom": [[9.99, 1.163, 5.214], [6.626, 1.21, 10.815], [1.049, 6.686, 14.571], [6.334, 0.602, 7.004], [10.46, 8.53, 9.16], [5.016, 5.285, 11.72], [0.978, 0.797, 14.517], [1.205, 9.494, 11.33], [8.33, 4.993, 7.707], [7.31, 4.896, 8.971], [10.361, 1.738, 9.087], [4.129, 8.699, 9.555], [8.408, 9.78, 10.596], [0.228, 2.895, 10.15], [10.016, 8.405, 7.595], [2.273, 7.023, 6.824], [2.165, 5.665, 5.926], [5.721, 6.533, 10.962], [5.89, 4.426, 8.29], [10.462, 2.546, 6.003], [2.137, 4.033, 7.996], [7.879, 7.685, 5.781], [3.416, 5.013, 11.907], [8.198, 4.75, 6.09], [9.816, 9.944, 7.094], [5.176, 10.099, 6.452], [4.969, 8.501, 6.674], [7.59, 0.715, 5.986], [6.261, 1.394, 12.383], [6.712, 6.19, 9.738], [8.616, 7.689, 7.218], [3.08, 3.778, 12.883], [9.981, 4.315, 10.403], [7.204, 7.775, 13.394], [2.608, 6.528, 8.349], [8.376, 4.254, 10.044], [9.007, 10.452, 5.769], [2.874, 0.865, 18.07], [2.777, 4.848, 10.435], [7.647, 0.46, 9.797], [8.26, 1.929, 15.998], [3.49, 7.952, 6.23], [2.613, 6.845, 14.188], [6.742, 7.304, 11.944], [8.804, 1.479, 9.353], [4.922, 0.518, 12.892], [8.546, 9.016, 5.017], [10.113, 4.621, 11.984], [6.987, 0.029, 8.369], [0.841, 7.789, 6.873], [8.214, 6.169, 5.247], [1.482, 3.083, 5.643], [4.422, 7.437, 10.575], [5.035, 0.288, 16.341], [6.249, 7.796, 5.936], [5.566, 3.624, 6.891], [1.964, 5.211, 9.1], [3.575, 6.168, 15.341], [0.876, 0.511, 9.296], [2.477, 4.132, 6.411], [10.492, 2.224, 7.586], [2.283, 0.933, 13.495], [4.369, 9.936, 10.512], [2.568, 8.937, 9.076], [8.27, 6.756, 14.097], [5.664, 2.043, 7.204], [4.088, 3.887, 6.263], [4.992, 8.235, 8.263], [1.189, 9.482, 9.69], [6.736, 4.058, 5.843], [0.379, 5.376, 9.511], [9.41, 3.754, 5.66], [4.021, 0.637, 21.677], [6.892, 2.414, 18.364], [2.609, 5.894, 22.162], [2.821, 4.165, 18.122], [8.15, 9.302, 20.038], [9.23, 2.395, 23.642], [9.232, 9.391, 23.643], [2.818, 5.93, 20.011], [1.494, 0.644, 21.877], [6.745, 4.145, 21.877], [1.172, 9.395, 23.689], [6.711, 5.858, 18.313], [10.526, 0.643, 23.269], [8.905, 8.936, 15.847], [10.82, 4.018, 17.826], [2.61, 9.394, 22.162], [6.487, 10.093, 15.966], [9.231, 5.895, 23.644], [10.699, 5.833, 19.828], [9.492, 4.127, 19.592], [7.491, 1.134, 13.368], [10.726, 1.007, 17.897], [8.103, 5.805, 19.929], [6.844, 6.371, 16.344], [4.056, 7.702, 19.527], [8.222, 10.658, 14.932], [9.273, 7.638, 21.685], [3.98, 9.391, 23.635], [9.274, 0.639, 21.686], [1.171, 2.395, 23.69], [6.877, 9.396, 18.4], [8.102, 2.498, 19.997], [1.573, 5.835, 18.323], [6.746, 0.646, 21.877], [4.02, 4.141, 21.679], [1.492, 4.144, 21.874], [5.273, 7.644, 23.264], [2.695, 7.49, 17.964], [7.861, 9.395, 22.17], [2.608, 2.395, 22.162], [8.251, 4.018, 17.901], [6.419, 2.394, 23.69], [5.692, 4.105, 18.03], [9.547, 5.06, 15.33], [2.906, 2.414, 20.081], [5.273, 0.643, 23.262], [10.526, 4.143, 23.268], [8.798, 7.041, 16.183], [5.293, 5.949, 19.751], [1.495, 7.643, 21.876], [6.746, 7.645, 21.879], [4.271, 4.14, 19.56], [5.273, 4.143, 23.263], [6.42, 5.893, 23.691], [10.601, 9.277, 19.292], [4.177, 0.636, 19.592], [7.999, 0.597, 18.288], [7.86, 2.395, 22.169], [3.978, 2.392, 23.632], [3.98, 5.895, 23.634], [1.173, 5.893, 23.689], [10.525, 7.643, 23.268], [5.462, 7.683, 17.937], [9.539, 7.588, 19.52], [4.022, 7.639, 21.677], [10.666, 2.436, 19.951], [2.912, 9.413, 19.98], [9.27, 4.142, 21.686], [7.86, 5.894, 22.171], [6.42, 9.396, 23.69], [9.588, 0.573, 19.524], [9.977, 7.544, 12.236], [9.675, 3.302, 16.183], [3.977, 2.224, 13.718], [4.84, 7.633, 15.867], [2.703, 6.277, 12.656], [4.546, 1.601, 15.572], [9.66, 9.425, 12.073], [0.596, 2.272, 15.172], [5.512, 0.746, 17.875], [5.426, 9.448, 19.738], [10.075, 5.968, 13.395], [7.997, 9.179, 13.32], [5.895, 7.945, 14.283], [4.057, 9.502, 16.477], [5.418, 2.353, 19.783], [10.414, 6.95, 17.578], [3.224, 8.335, 14.132], [3.286, 9.66, 12.384], [1.284, 10.201, 15.616], [10.13, 0.258, 13.695], [1.604, 2.404, 18.483], [1.67, 9.577, 17.562], [5.609, 2.826, 12.768], [8.036, 7.666, 18.124]]}, "notes_on_the_results": {"known_limit": "Where our DFT code holds a lanthanide's 4f shell in the core, it uses pslibrary's PAW files with an added f projector. That projector was set by agreement with VASP, so a repeat in VASP isn't wholly independent. "}, "run_times": ["melt and quench of 2 cells with the learned potential PET-MAD, 64 runs (167 atoms): 2,020 to 5,222 s each on 4 vCPUs (AMD EPYC, Intel Xeon).", "r²SCAN relaxation in our DFT code, 128 runs (167 atoms): 122 to 805 s each on 16 vCPUs (AMD EPYC, Intel Xeon).", "HSE06 single point in our DFT code, 4 runs (167 atoms): 458 to 646 s each on 16 vCPUs (AMD EPYC)."]}